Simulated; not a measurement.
{"formula": "AgZnPO4", "space_group": "P2_1/c", "property": "Bader charges", "method": {"name": "r²SCAN, with Bader's analysis of the density", "program": "our DFT code", "known_error": "In our tests on over 100 crystals, our DFT code's and VASP's mean charges of an element differed by 0.01 e in the median, and by about 0.3 e at most, in perchlorates, where our DFT code's match a calculation with all the electrons."}, "notes": ["A Bader charge is not an oxidation state: in a salt it's usually smaller, and in an alloy it also counts how the atoms share the space.", "Our own script averages the atoms' charges, and gives any maximum of the density on a bond between two like atoms of a non-metal or metalloid to those atoms.", "The remaining notes are on the crystal's structure and ground state.", "r²SCAN puts Cu's and Ag's filled d levels too high, so such a compound's gap is typically 0.8 to 1.5 eV too narrow, and can close."], "structure": {"cell": {"a": 5.119, "b": 10.447, "c": 8.871, "beta": 124.08}, "sites": [["Ag", "4e", 0.1705, 0.1058, 0.4843], ["Zn", "4e", 0.3429, 0.6579, 0.5262], ["P", "4e", 0.3853, 0.1059, 0.2066], ["O", "4e", 0.0709, 0.1221, 0.1905], ["O", "4e", 0.3509, 0.671, 0.1155], ["O", "4e", 0.351, 0.1645, 0.0377], ["O", "4e", 0.4771, 0.5371, 0.7237]], "relaxed_in": "r²SCAN", "starting_structure": "a measured one from the Crystallography Open Database"}, "values": {"mean_charges_e": {"Ag": 0.71, "Zn": 1.41, "P": 3.87, "O": -1.5}, "mean_basin_volumes_Å3": {"Ag": 20.5, "Zn": 10.9, "P": 2.8, "O": 15.5}}, "ground_state": {"method": "r²SCAN", "program": "our DFT code", "energy_above_hull_meV_per_atom": 0, "magnetic_order": "none"}, "notes_on_the_results": {"notes": ["The basins leave out 2% of the cell, where the density is under 0.001 electrons per bohr³.", "The remaining notes are on the crystal's structure and ground state.", "An estimate puts this formula's other structure higher. It rests on a stored DFT result in our DFT code's r²SCAN+rVV10, shifted by a fit to the scale of our DFT code's r²SCAN. Only the shift depends on a structure that a learned potential relaxed."]}, "run_times": {"this_property": ["Our DFT code, r²SCAN single point with Bader charges (28 atoms, 108 k-points): 39 s on 16 vCPUs (AMD EPYC)."]}}